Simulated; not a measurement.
{"formula": "Rb2Au2UTe4", "space_group": "C2/m", "property": "band gap", "method": {"name": "HSE06, without phonons or spin–orbit coupling", "program": "dft", "known_error": "We have no test on such magnets, and in our tests on four magnetic dioxides of actinides HSE06 missed the measured gap by 0.3 eV on average."}, "notes": ["Whether the gap is direct is judged in the zone of the magnetic cell, which is twice as large as the crystal's primitive cell and folds its bands.", "HSE06 with spin–orbit coupling isn't set up here for magnets.", "Spin–orbit coupling, which is left out, splits a partly filled f shell, and may change this gap markedly.", "The remaining notes are on the crystal's structure and ground state.", "A partly filled 5f shell has several states in r²SCAN, and a calculation can end in one that is up to 0.1 eV per atom above the lowest, with another gap and another ranking of the magnetic orders. In our tests, r²SCAN's volumes for metals with moments on uranium ran from 4% too small to 7% too large.", "DFT can miss strong correlation in the 5f bands of uranium, so the real states at the Fermi level may be quite different.", "r²SCAN+rVV10 can give a metal moments that are too large, or that the real one lacks, and can choose the wrong order."], "caution": "The crystal's structure or ground state is in some doubt; see the notes after the results.", "structure": {"cell": {"a": 17.645, "b": 4.586, "c": 8.152, "beta": 111.48}, "sites": [["Rb", "4i", 0.1413, 0, 0.5925], ["Au", "4i", 0.3676, 0, 0.7809], ["U", "2a", 0, 0, 0], ["Te", "4i", 0.1939, 0, 0.1506], ["Te", "4i", 0.4829, 0, 0.2434]], "relaxed_in": "r²SCAN+rVV10", "starting_structure": "a calculated one from the Alexandria database"}, "values": {"band_gap_eV": 1.35, "gap_type": "indirect", "least_direct_gap_eV": 1.42, "band_gap_with_spin_orbit_eV": null}, "ground_state": {"method": "r²SCAN+rVV10", "program": "dft", "energy_above_hull_meV_per_atom": 27, "band_gap_eV": 0.0, "band_gap_with_spin_orbit_eV": 0.0, "magnetic_order": "antiferromagnetic"}, "notes_on_the_results": {"notes": ["The structure was relaxed as a metal's, since r²SCAN+rVV10 leaves it no gap.", "The remaining notes are on the crystal's structure and ground state.", "The ground state's moments on uranium are the spins alone, without the orbital moments that spin–orbit coupling brings. The real moments on uranium, and their order, may be quite different, and in many such metals they vanish."]}, "run_times": {"this_property": ["HSE06 single point with band energies, 2 runs (18 atoms, 36 k-points, bands at 7 k-points, spin-polarised): 68 min to 2.8 h each on 32 vCPUs (Intel Xeon).", "PBEsol+U single point, 2 runs (18 atoms, 5 k-points, spin-polarised): 36 s to 11 min each on 4 vCPUs (Intel Xeon).", "PBEsol+U search for the lowest filling of the orbitals (18 atoms, 5 k-points, spin-polarised, light settings): 3.3 min on 4 vCPUs (Intel Xeon).", "Together these used 127 vCPU-hours."]}}